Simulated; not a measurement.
{"formula": "CuC32N8Cl16", "space_group": "C2/m", "property": "electric field gradients and quadrupole couplings", "method": {"name": "r²SCAN+rVV10", "program": "dft", "known_error": "In our tests on 74 crystals, none a known magnet or with a U, 83 quadrupole couplings lay typically 10% from the measured ones, but small ones can be far off, and in four salts with nearly degenerate d orbitals Fe's Mössbauer splittings were mostly 1.6 to 3 times too large."}, "notes": ["The gradients are for atoms at rest. Vzz is the tensor's principal value of largest size. A coupling is the size of eQVzz/h, for the isotope's tabulated quadrupole moment Q (Stone, IAEA, INDC(NDS)-0833, 2021). A site's number counts its element's sites in the structure's order.", "The gradients are those of the magnetic state, whose order, uneven filling of the orbitals or slight distortion can give a site a gradient or an asymmetry that the structure's symmetry forbids. Where it makes a site's atoms differ, the largest is given. An NQR line leaves out the hyperfine field of that order, which would split it.", "The remaining notes are on the crystal's structure and ground state.", "Without a U, the gap in r²SCAN+rVV10 of a compound with moments on an open d shell can be several times too narrow.", "r²SCAN+rVV10 can choose the wrong magnetic order, or give one to a crystal that really has none."], "caution": "Some of these results are doubtful; see the notes after them.", "structure": {"cell": {"a": 17.468, "b": 25.924, "c": 3.688, "beta": 96.24}, "sites": [["Cu", "2a", 0, 0, 0], ["C", "8j", 0.037, 0.1602, 0.9413], ["C", "8j", 0.0376, 0.2527, 0.9485], ["C", "8j", 0.0574, 0.1063, 0.8956], ["C", "8j", 0.0755, 0.2063, 0.891], ["C", "8j", 0.139, 0.043, 0.7128], ["C", "8j", 0.1654, 0.4729, 0.6443], ["C", "8j", 0.2101, 0.0271, 0.5736], ["C", "8j", 0.2282, 0.4452, 0.5391], ["N", "4g", 0, 0.0754, 0], ["N", "4i", 0.0977, 0, 0.788], ["N", "8j", 0.1209, 0.0916, 0.7626], ["Cl", "8j", 0.0828, 0.31, -0.111], ["Cl", "8j", 0.0878, 0.4405, 0.7748], ["Cl", "8j", 0.1671, 0.2079, 0.7718], ["Cl", "8j", 0.2275, 0.3797, 0.5544]], "relaxed_in": "r²SCAN+rVV10", "starting_structure": "a measured one from the Crystallography Open Database"}, "values": {"sites": {"Cu": {"Vzz_1e21_V_per_m2": -1.65, "asymmetry": 0.03, "Vzz_axis": "at 87° to its shortest bond (to N)", "isotope": "63Cu", "quadrupole_coupling_size_MHz": 8.77, "highest_NQR_line_MHz": 4.39}, "C1": {"Vzz_1e21_V_per_m2": 1.65, "asymmetry": 0.36}, "C2": {"Vzz_1e21_V_per_m2": 2.24, "asymmetry": 1.0}, "C3": {"Vzz_1e21_V_per_m2": -1.79, "asymmetry": 0.89}, "C4": {"Vzz_1e21_V_per_m2": -2.47, "asymmetry": 0.79}, "C5": {"Vzz_1e21_V_per_m2": -1.77, "asymmetry": 0.81}, "C6": {"Vzz_1e21_V_per_m2": 2.4, "asymmetry": 0.89}, "C7": {"Vzz_1e21_V_per_m2": 1.64, "asymmetry": 0.36}, "C8": {"Vzz_1e21_V_per_m2": -2.41, "asymmetry": 0.72}, "N1": {"Vzz_1e21_V_per_m2": 3.77, "asymmetry": 0.6, "isotope": "14N", "quadrupole_coupling_size_MHz": 1.87, "highest_NQR_line_MHz": 1.68}, "N2": {"Vzz_1e21_V_per_m2": 3.77, "asymmetry": 0.65, "isotope": "14N", "quadrupole_coupling_size_MHz": 1.86, "highest_NQR_line_MHz": 1.7}, "N3": {"Vzz_1e21_V_per_m2": -9.97, "asymmetry": 0.05, "isotope": "14N", "quadrupole_coupling_size_MHz": 4.93, "highest_NQR_line_MHz": 3.75}, "Cl1": {"Vzz_1e21_V_per_m2": 37.7, "asymmetry": 0.22, "isotope": "35Cl", "quadrupole_coupling_size_MHz": 74.4, "highest_NQR_line_MHz": 37.5}, "Cl2": {"Vzz_1e21_V_per_m2": 37.5, "asymmetry": 0.21, "isotope": "35Cl", "quadrupole_coupling_size_MHz": 74.1, "highest_NQR_line_MHz": 37.4}, "Cl3": {"Vzz_1e21_V_per_m2": 37.6, "asymmetry": 0.26, "isotope": "35Cl", "quadrupole_coupling_size_MHz": 74.4, "highest_NQR_line_MHz": 37.6}, "Cl4": {"Vzz_1e21_V_per_m2": 37.8, "asymmetry": 0.25, "isotope": "35Cl", "quadrupole_coupling_size_MHz": 74.6, "highest_NQR_line_MHz": 37.7}}}, "ground_state": {"method": "r²SCAN+rVV10", "program": "dft", "energy_above_hull_meV_per_atom": 150, "magnetic_order": "ferromagnetic", "kind_of_order_is_decided_in_this_method": false}, "notes_on_the_results": {"notes": ["By Löwdin's projections, Cu's d orbitals hold 9.32 electrons, and dxy + dx²−y² − (dxz + dyz)/2 − dz² is −0.50, with z along the axis of Vzz. These counts move charge from anions to cations, so they compare only between sites with like neighbours, and to about 0.03 electron. A positive imbalance makes Vzz more positive, but uneven p orbitals, which aren't counted, often outweigh it.", "Where the asymmetry is near 1, Vzz's sign and axis say little.", "The remaining notes are on the crystal's structure and ground state.", "The crystal's relaxation moved far from the starting structure.", "The magnetic order is undecided, since the lowest states are too close to rank with confidence."]}, "run_times": {"this_property": ["r²SCAN+rVV10 single point with electric field gradients (57 atoms, 64 k-points, spin-polarised): 2.8 min on 16 vCPUs (Intel Xeon).", "r²SCAN+rVV10 single point (57 atoms, 64 k-points, spin-polarised): 3.5 min on 16 vCPUs (Intel Xeon).", "Together these used 1.7 vCPU-hours."]}}